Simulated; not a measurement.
{"formula": "TaW2Mo3", "space_group": "P4/mmm", "property": "optical response and colour of a metal", "method": {"name": "r²SCAN", "program": "dft", "known_error": "In our tests on 21 metals, its reflectance near 633 nm missed the measured one by 4 percentage points in the median, but by 19 to 28 in copper, TiN and AuAl₂, and in an earlier test by 38 in VN."}, "notes": ["The spectrum is that of independent particles, without local fields or spin–orbit coupling. The free electrons' damping isn't calculated, but taken as 0.1 eV. The transitions between bands are smeared by 0.1 eV, and their lifetimes, which would smooth peaks and dips, are left out.", "A reflectance is a flat surface's at normal incidence, and the colour is that of its mirror reflection in daylight. They and ε are means over polarisations. The film is free-standing and has that mean ε, and the sunlight is AM1.5G. The sphere is far smaller than the wavelength, and a value for a range is a mean over photon energy.", "The lowest plasmon is taken as the first energy at which ε₁ rises through zero with an ε₂ under 2, or under 5 if that zero is sharp. The strongest peak of energy loss can lie far higher. Over 8 eV ε₁ often grazes zero, so the plasmon can be many eV wide, and another zero could have counted. Its energy hasn't been tested against measurement."], "values": {"unscreened_plasma_energy_of_free_electrons_eV": 6.96, "least_unscreened_plasma_energy_over_polarisations_eV": 6.75, "polarisation_of_plasmon_and_onset": "none, as they are those of the mean ε", "lowest_plasmon_eV": 15.38, "interband_onset_eV": null, "reflectance_percent": {"450 nm": 56, "550 nm": 53, "633 nm": 58, "650 nm": 59}, "permittivity_at_633_nm": {"ε1": -1.9, "ε2": 23}, "interband_ε2": {"0.5 eV": 21, "0.75 eV": 20, "1 eV": 30, "1.25 eV": 36, "1.5 eV": 35, "2 eV": 22, "3 eV": 23, "5 eV": 22}, "plasmonic_quality_−ε1/ε2_at_633_nm": 0.08, "colour_CIELAB": {"L*": 78, "a*": 3, "b*": -1, "C*": 4}, "sunlight_absorbed_by_an_opaque_piece_percent": 37, "daylight_through_a_10_nm_film_percent": 19, "width_of_hyperbolic_range_eV": 0.0, "absorption_of_a_small_sphere_in_water_um2_per_um3": {"400 to 700 nm": 10, "700 to 1350 nm": 4.1}, "mean_interband_ε2_from_800_to_2500_nm": 29}, "structure": {"cell": {"a": 3.176, "c": 9.553}, "sites": [["Ta", "1a", 0, 0, 0], ["W", "2g", 0, 0, 0.3343], ["Mo", "1d", 0.5, 0.5, 0.5], ["Mo", "2h", 0.5, 0.5, 0.1717]], "relaxed_in": "r²SCAN", "starting_structure": "a calculated one from the Alexandria database"}, "ground_state": {"method": "r²SCAN", "program": "dft", "energy_above_hull_meV_per_atom": 1, "magnetic_order": "none"}, "notes_on_the_results": {"notes": ["The DFT code found the electrons' ground state again for the spectrum, with its own PAW datasets, at the structure that an earlier build had relaxed. Since the spectrum nears the absorption edge of a shell in those datasets' cores, the DFT code then generated new datasets on the fly, with more valence electrons, and repeated the SCF. The spectrum is from those. The spectrum's ε₁ includes, at each photon energy, the part from the empty bands above those that are summed, and from the atoms' cores where their datasets allow that.", "The free electrons' plasma energy is 6.96 eV (7.1 across c and 6.7 along c). The mean ε₁ first rises through zero at 2.04 eV, but with an ε₂ of 22 that is too damped to count as a plasmon. The lowest zero that is sharp, or has little loss, is the plasmon at 15.38 eV.", "Up to 8 eV, the mean ε₂ of the transitions between bands has local peaks of 37 at 1.4 eV and 24 at 4.7 eV. It is already over 1 at 0.3 eV, the lowest energy that is looked at, so no onset is given. A clear window, in which it stays under 1 just above the plasmon, is looked for only where the plasmon lies under 5 eV.", "The absorption of a small sphere of it in water has no strong, clear peak between 0.5 and 5 eV, but rises to 24 μm² per μm³ by 5 eV. The sphere's plasmon needs ε₁ near −3.5 and a small ε₂.", "From 1.98 eV to 2.06 eV, ε₁ is negative for one polarisation and positive for another. But to count as hyperbolic it has to be larger in size than ε₂ in both, and no such range is 0.05 eV wide. Within that stretch it comes nearest at 2.02 eV, where ε is −1.1 + 22i across c and 0.89 + 24i along c."]}, "run_times": {"this_property": ["r²SCAN single point with independent-particle optics (6 atoms, 588 k-points, 61 empty bands, k·p interpolation between 147 of the k-points): 55 s on 16 vCPUs (Intel Xeon)."]}}